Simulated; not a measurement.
{"conductor": "TiSi2 (C54)", "space_group": "Fddd", "boundary": "(113) twin boundary", "disorientation_deg": 69, "guest": "O as an interstitial", "series": ["The resistance that guests add to the (113) twin boundary of TiSi2 (C54)", "The resistance that O adds to conductors' grain boundaries"], "method": "Landauer transmission at zero bias between two semi-infinite perfect crystals, from plane-wave PAW DFT in our DFT code, in r²SCAN, PBEsol and LAK (the meta-GGA of Lebeda, Aschebrock and Kümmel), all on one structure. The junction's potential comes from a slab of 129 atoms, with about 15 Å or more of each crystal, k-points that span 38 Å or more, a Gaussian smearing of 0.1 eV and no search for lower electronic states. Each crystal's potential comes from a bulk run of its own. The plane waves fade out smoothly around 540 eV in r²SCAN, 510 eV in PBEsol and 570 eV in LAK. The conductance per area, G, is averaged over the electrons' energies at 300 K, with the atoms at rest, and is summed over 825 inequivalent k-points in r²SCAN, which the program refined. With G₁ and G₂ the perfect crystals' ballistic conductances, the specific resistance is 1/G − (1/G₁ + 1/G₂)/2, a formula that takes the arriving electrons' directions to be randomised. 1 fΩ m² is 10⁻¹⁵ Ω m². Those sizes and methods are of the cell with 2.79 guests per nm². The clean boundary has the same cutoffs, in its own repeat.", "structure_found_by": "The clean boundary is flat, ordered and at 0 K. 7,218 trials on interatomic potentials, ranked by the learned potential PET-MAD, proposed its forms, at the crystal's own composition. r²SCAN relaxed the best in a periodic bicrystal, whose boundaries are about 14 Å apart, and this is the lowest that ended soundly, or the simplest that ties with it. It was then set between two perfect crystals at r²SCAN's lattice, which were held at the offset of that bicrystal's grains, and r²SCAN relaxed the 20 Å between them again, in a slab with about 7 Å or more of each. At 1.4 guests per nm², a learned potential proposed the guest's sites, r²SCAN relaxed 7 of them, and the lowest sound one was taken. Each denser cell starts from that site in a smaller repeat, with no new search, so it needn't be the lowest form at its coverage, and whether it would form wasn't calculated. Every cell was relaxed as a bicrystal with guests at one of its two boundaries, whose grains could part and slide, and then between perfect crystals as the clean one was. The guests are an ordered array, and not a random one. The dilute guest had no moment over 0.1 μB, so no cell has spin.", "tests": "On 15 ordered grain boundaries in 11 conductors, 25 Å of each crystal in the slab changed the resistance by at most 0.5%. Relaxing a region about 10 Å thicker around each of those boundaries changed its resistance by at most 2%. As a second code, SIESTA with TBtrans repeated 200 of our smaller ordered boundaries in PBEsol, on the same structures and by the same formula. Of those, 95 had a guest, and 183 were drawn at random. It gave no result on 2 more. Our DFT code's whole resistance differed from SIESTA's by a median 1.3%, and by at most 20%. In seven null tests, in which the guest was the host's own atom in a shaken supercell, the resistance came within 1.5% of the clean boundary's, and our margin for a real change is twice that. Without the refined run, what the guests add in the main method moved by a median 0.2% of the clean boundary's resistance, and by at most 3%, in 51 cells of 19 cases. A null test at copper's coherent twin was then 3.6% off, so without that run the margin is 7% at a boundary that reflects under a tenth.", "lab_check": "We found no usable measurement of what a known amount of an impurity adds to a boundary's resistance. On elemental metals' clean boundaries this method missed its lab check, as in earlier studies, since real polycrystals resisted up to several times as much.", "the_dilute_site": {"about": "In r²SCAN, PBEsol and RPBE, on r²SCAN's structures, scaled to each method's lattice, at a fixed length and at 0 K. A negative energy favours the boundary over the guest's lowest such site in the bulk. In 20 tests, twice the area moved such an energy by about 0.04 eV on average (3 to 6% of the mean size), and by 0.2 eV at most. The lab check above isn't of these energies.", "sort": "an added atom", "distance_from_the_boundary's_plane_A": 0.31, "segregation_energy_eV": {"r²SCAN": -2.1, "PBEsol": -2.04, "RPBE": -1.96}}, "by_coverage": [{"guests_per_nm2": 1.4, "guests'_spacing_along_their_rows_and_between_those_A": [8.3, 8.6], "doubts": ["Some of these results are doubtful; see the notes after them."], "results": {"r²SCAN": {"specific_resistance_fOhm_m2": 1.92, "conductance_per_fOhm_m2": 0.2789, "perfect_crystal's_ballistic_conductance_per_fOhm_m2": 0.601, "percent_of_channels_reflected": 53.6, "program's_estimate_of_the_k_sum's_error_in_the_conductance_percent": 0.7}, "PBEsol": {"specific_resistance_fOhm_m2": 1.91, "conductance_per_fOhm_m2": 0.28, "perfect_crystal's_ballistic_conductance_per_fOhm_m2": 0.6, "percent_of_channels_reflected": 53.4, "program's_estimate_of_the_k_sum's_error_in_the_conductance_percent": 0.8}, "LAK": {"specific_resistance_fOhm_m2": 1.91, "conductance_per_fOhm_m2": 0.2808, "perfect_crystal's_ballistic_conductance_per_fOhm_m2": 0.604, "percent_of_channels_reflected": 53.5, "program's_estimate_of_the_k_sum's_error_in_the_conductance_percent": 0.7}}, "clean_boundary's_specific_resistance_fOhm_m2": {"r²SCAN": 1.67, "PBEsol": 1.66, "LAK": 1.66}, "added_resistance_fOhm_m2": {"r²SCAN": 0.25, "PBEsol": 0.25, "LAK": 0.25}, "added_as_percent_of_the_clean": {"r²SCAN": 15, "PBEsol": 15, "LAK": 15}, "agreement": "All 3 methods with a value have it raise the resistance, by 15%.", "in_r²SCAN": {"guest's_neighbours_within_1.25_times_its_shortest_bonds_A": {"Si": [1.76], "Ti": [1.98, 2.1, 2.2]}, "widening_over_the_clean_boundary_A": 0.11, "grains'_slide_from_the_start_A": 0.07, "largest_change_in_a_distance_under_3.5_A_from_the_start_A": 0.07, "guest's_Bader_charge_e": -1.52}, "notes_on_the_results": {"doubts": ["In r²SCAN and PBEsol and LAK this cell or the clean one lacks the second, refined self-consistent run, so their difference is less sure."]}}, {"guests_per_nm2": 2.79, "guests'_spacing_along_their_rows_and_between_those_A": [4.8, 7.5], "doubts": ["Some of these results are doubtful; see the notes after them."], "results": {"r²SCAN": {"specific_resistance_fOhm_m2": 2.22, "conductance_per_fOhm_m2": 0.2571, "perfect_crystal's_ballistic_conductance_per_fOhm_m2": 0.6, "percent_of_channels_reflected": 57.1, "program's_estimate_of_the_k_sum's_error_in_the_conductance_percent": 0.7}, "PBEsol": {"specific_resistance_fOhm_m2": 2.16, "conductance_per_fOhm_m2": 0.2616, "perfect_crystal's_ballistic_conductance_per_fOhm_m2": 0.6, "percent_of_channels_reflected": 56.4, "program's_estimate_of_the_k_sum's_error_in_the_conductance_percent": 0.7}, "LAK": {"specific_resistance_fOhm_m2": 2.21, "conductance_per_fOhm_m2": 0.2587, "perfect_crystal's_ballistic_conductance_per_fOhm_m2": 0.604, "percent_of_channels_reflected": 57.1, "program's_estimate_of_the_k_sum's_error_in_the_conductance_percent": 0.7}}, "clean_boundary's_specific_resistance_fOhm_m2": {"r²SCAN": 1.67, "PBEsol": 1.66, "LAK": 1.66}, "added_resistance_fOhm_m2": {"r²SCAN": 0.55, "PBEsol": 0.5, "LAK": 0.55}, "added_as_percent_of_the_clean": {"r²SCAN": 33, "PBEsol": 30, "LAK": 33}, "agreement": "All 3 methods with a value have it raise the resistance, by 30% to 33%.", "in_r²SCAN": {"guest's_neighbours_within_1.25_times_its_shortest_bonds_A": {"Si": [1.75], "Ti": [1.99, 2.15, 2.25]}, "widening_over_the_clean_boundary_A": 0.21, "grains'_slide_from_the_start_A": 0.24, "largest_change_in_a_distance_under_3.5_A_from_the_start_A": 0.18, "guest's_Bader_charge_e": -1.51}, "notes_on_the_results": {"doubts": ["In r²SCAN and PBEsol and LAK this cell or the clean one lacks the second, refined self-consistent run, so their difference is less sure."]}}], "the_boundary": {"about": "In r²SCAN, for the clean boundary in the periodic bicrystal. A bond joins unlike atoms within 3.47 Å. An atom is disturbed if its neighbours lie, as a root mean square, over a tenth of the shortest bond from their places in either grain.", "lattice_constants_A": [4.779, 8.228, 8.521], "energy_J_m2": 1.369, "excess_volume_A3_per_A2": 0.21, "repeat's_area_A2": 35.8, "the_boundary's_plane_is": "no mirror or glide plane", "disturbed_atoms_per_nm2": 33.5, "net_bonds_missing_per_nm2": 5.6, "shortest_distances_A": {"bicrystal": {"Si–Si": 2.27, "Si–Ti": 2.44, "Ti–Ti": 3.12}, "bulk": {"Si–Si": 2.52, "Si–Ti": 2.55, "Ti–Ti": 3.19}}}, "structure_at_2.79_guests_per_nm2": {"guest's_place_among_the_atoms_between_counted_from_0": 26, "repeat_in_the_plane_A": [[4.7576, 0.0, 0.0], [-1.1574, 7.5218, 0.0]], "lower_crystal": {"fills_the_heights_below_A": 4.01, "vectors_A": [[-4.7576, 0.0, 0.0], [1.1574, -7.5218, 0.0], [-2.3574, 3.4055, 2.3408]], "atoms_A": [["Ti", 4.76, 3.457, 8.984], ["Ti", 5.939, 2.962, 6.058], ["Si", 8.274, 1.912, 2.751], ["Si", 5.962, 3.019, 3.512], ["Si", 8.34, 1.812, 5.268], ["Si", 3.538, 4.111, 6.848]]}, "atoms_between_A": [["Ti", 3.56, 4.169, 4.301], ["Si", 1.138, 0.705, 4.505], ["Si", 1.158, 5.318, 5.089], ["Si", 3.581, 1.81, 5.262], ["Si", 3.603, 6.428, 5.851], ["Ti", 1.183, 2.963, 6.054], ["Ti", 2.361, 0.047, 6.643], ["Si", 3.538, 4.114, 6.85], ["Si", -0.039, 1.201, 7.426], ["Si", 1.22, 5.21, 7.606], ["Si", 2.408, 2.311, 8.177], ["Ti", 3.58, 6.372, 8.393], ["Ti", -0.001, 3.456, 9.001], ["Si", 2.341, 0.001, 9.189], ["Si", 2.349, 4.611, 9.784], ["Si", 0.05, 1.088, 9.944], ["Si", 0.044, 5.725, 10.517], ["Ti", 2.393, 2.253, 10.714], ["Ti", 2.404, 6.846, 11.327], ["Si", -0.009, 3.45, 11.585], ["Si", 1.211, 0.503, 12.133], ["Si", 2.441, 4.415, 12.29], ["Si", 3.72, 1.553, 12.698], ["Ti", -0.079, 5.646, 13.09], ["Si", 2.153, 6.806, 13.797], ["Ti", 1.219, 2.693, 13.844], ["O", 3.534, 6.137, 14.642], ["Si", 3.643, 1.717, 14.976], ["Si", 1.203, 4.908, 15.213], ["Si", 1.29, 0.774, 15.596], ["Ti", 3.611, 4.196, 15.776], ["Ti", 2.548, 6.953, 16.363], ["Si", 1.301, 2.911, 16.646], ["Si", 0.173, 5.805, 17.282], ["Si", 3.605, 1.823, 17.447], ["Si", 2.462, 4.721, 17.987], ["Ti", 1.254, 0.694, 18.134], ["Ti", 0.102, 3.598, 18.787], ["Si", 2.508, 7.049, 18.96], ["Si", 2.478, 2.439, 19.579], ["Si", 0.05, 5.944, 19.769], ["Si", 0.04, 1.336, 20.308], ["Ti", 2.461, 4.806, 20.523], ["Ti", 2.444, 0.19, 21.107], ["Si", 0.109, 3.644, 21.325], ["Si", 3.678, 6.559, 21.911], ["Si", 2.416, 2.541, 22.085], ["Si", 1.236, 5.45, 22.66], ["Ti", 0.061, 1.392, 22.857], ["Ti", 3.64, 4.304, 23.451], ["Si", 2.461, 0.247, 23.655], ["Si", 1.279, 3.152, 24.245], ["Si", 3.618, 6.661, 24.418]], "upper_crystal": {"fills_the_heights_above_A": 24.708, "vectors_A": [[4.7576, 0.0, 0.0], [-1.1574, 7.5218, 0.0], [2.3574, -3.4055, 2.3408]], "atoms_A": [["Ti", -1.118, 4.302, 23.45], ["Ti", -2.297, 4.798, 20.524], ["Si", -4.632, 5.848, 17.218], ["Si", -2.32, 4.741, 17.978], ["Si", -4.698, 5.948, 19.734], ["Si", 0.104, 3.649, 21.314]]}}, "run_times": ["r²SCAN relaxation between two leads, in our DFT code (88 atoms): 13 s on one H200.", "r²SCAN relaxation of a bicrystal and its third vector, in our DFT code, 2 runs (144 to 145 atoms): 219 to 236 s each on 32 vCPUs (AMD EPYC 9755).", "r²SCAN relaxation between two leads, in our DFT code, 2 runs (89 to 177 atoms): 168 to 389 s each on 32 vCPUs (AMD EPYC 9755).", "r²SCAN transmission in our DFT code, 3 runs (128 to 257 atoms): 1,900 to 3,857 s each on 32 vCPUs (AMD EPYC 9755, Intel Xeon).", "PBEsol transmission in our DFT code, 3 runs (128 to 257 atoms): 2,208 to 3,225 s each on 32 vCPUs (AMD EPYC, AMD EPYC 9755).", "LAK transmission in our DFT code, 3 runs (128 to 257 atoms): 3,132 to 5,924 s each on 32 vCPUs (AMD EPYC 9755, Intel Xeon).", "r²SCAN relaxation of a bicrystal and its third vector, in our DFT code, 2 runs (72 to 73 atoms): 95 to 207 s each on 16 vCPUs (AMD EPYC 9755, Intel Xeon 6975P-C)."]}